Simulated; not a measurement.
{"formula": "NaRhO2", "space_group": "R-3m", "property": "band gap", "method": {"name": "HSE06, without phonons or spin–orbit coupling, but for the values that name the coupling", "program": "dft"}, "notes": ["If this gap lies between the filled and the empty d levels of Rh, excitations within that shell can absorb light far below it.", "HSE06's band edges were sought on its k-mesh, at points where the ground state's bands lie at or near their edges, and where its own levels pointed to a narrower gap. So a place that symmetry doesn't fix is usually taken from those bands, and is only rough.", "Coordinates of k are in the reciprocal axes of the conventional cell."], "values": {"band_gap_eV": 3.22, "gap_type": "indirect", "valence_top_at": "near k = (0.16, 0, 1.11)", "conduction_bottom_at": "near k = (0.29, 0, 1)", "least_direct_gap_eV": 3.34, "least_direct_gap_at": "near k = (0.25, 0, 1)", "band_gap_with_spin_orbit_eV": 3.22}, "measured": ["Measured: band gap 1.8 eV (298 K, UV-vis diffuse reflectance)."], "structure": {"cell": {"a": 3.116, "c": 15.318}, "sites": [["Na", "3a", 0, 0, 0], ["Rh", "3b", 0, 0, 0.5], ["O", "6c", 0, 0, 0.2337]], "relaxed_in": "r²SCAN", "starting_structure": "a measured one from the Crystallography Open Database"}, "ground_state": {"method": "r²SCAN", "program": "dft", "energy_above_hull_meV_per_atom": 0, "band_gap_eV": 1.72, "magnetic_order": "none"}, "notes_on_the_results": {"notes": ["At their nearest, the two edges' k-points lie 0.30 Å⁻¹ apart.", "Spin–orbit coupling doesn't change the gap in r²SCAN on this structure, and so is taken not to change HSE06's."], "on_the_method": {"known_error": "In our tests on 13 compounds of Ru, Rh or Os without moments, to which it gave under 2.3 eV, HSE06's gap was always wider than the measured one, by 0.35 eV on average."}}, "run_times": {"this_property": ["HSE06 single point with band energies (4 atoms, 256 k-points, bands at 3 k-points): 6 s on 16 vCPUs (AMD EPYC).", "r²SCAN+SOC single point with band energies (4 atoms, 256 k-points, with a search for the band edges over many further k-points): 7 s on 4 vCPUs (AMD EPYC).", "Together these used 2.1 vCPU-minutes.", "Of these, the runs added for a study of the band edges with spin–orbit coupling (methods run: r²SCAN+SOC) used 28 vCPU-seconds.", "A calculation may also rest on runs that weren't added for it."]}}